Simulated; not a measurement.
{"film": "amorphous In–Ga–Zn oxide (In:Ga:Zn = 1:3:6)", "defect": "none", "method": "Plane-wave PAW DFT in VASP 6.6.1, with the potentials In_d, Ga_d_GW, Zn, O and H, at 450 eV, in a periodic amorphous cell of about 72 metal atoms, made self-consistent at the one k-point (¼, ¼, ¼). Each run begins with a rough one in PBEsol, which in a charged cell gives a BRMIX warning, as it starts from neutral atoms. Every run is a single point at a structure that r²SCAN relaxed in our DFT code, in a cell that a learned potential had quenched. r²SCAN and LAK are meta-GGAs, and HSE06 is a screened hybrid. A quadrupole coupling, as NMR sees it, is C_Q = eQV_zz/h, where V_zz is the largest principal value in size of the electric field gradient at the nucleus, with the atoms at rest and no spin. η is that tensor's asymmetry, from 0 to 1, and near 1 the sign of C_Q means little. Q is 2.85783 for ²H, −25.58 for ¹⁷O, 772 for ¹¹⁵In, 107 for ⁷¹Ga and 122 for ⁶⁷Zn, in mb (Pyykkö, Mol. Phys. 116, 1328, 2018), the last good to 8%. The cores are frozen, so their polarisation is left out. Semicore r²SCAN frees the s and p shells under the metals' d shells, with their _sv_GW potentials at 520 eV. In, Ga and Zn count as bonded to O within 2.65, 2.35 and 2.5 Å, and to H within 2.45, 2.2 and 2.25, and H to O within 1.3.", "film's_making": "The film is modelled by 8 cubic, periodic and stoichiometric cells of 154 atoms, with no surface and no hydrogen of their own. A learned potential cooled each from a melt, at 10 K/ps from 1,900 to 700 K, at no pressure. r²SCAN relaxed the cells to zero pressure, though a cube keeps a shear stress of about 1 GPa, and aged them: it put a vacancy (neutral, and +2) or a proton at each O, or a hydride beside each metal atom, relaxed, undid that and relaxed again, and kept any form that was over 0.04 eV lower with no O–O or metal–metal bond. A wider search can still find lower ones. A sputtered or ALD film isn't made so, and its structure may differ.", "known_errors": "Against PySCF's r²SCAN with all electrons in 11 small molecules, the gradients at In, Ga and Zn were on average 10 to 12% too small with the usual potentials, and 2 to 4% with semicore ones, which free the next s and p shells. With either they were about 4% too small at O, and 3% too large at H. In four cells of amorphous InGaZnO₄, semicore potentials raised In's by 10%, Ga's by 9% and Zn's by 4%. No value here is corrected for that. In five defects' cells with the usual potentials, a cutoff of 600 eV or four k-points moved an element's in r²SCAN by under 1% on average. No larger cell was tried, and no second code has repeated a film.", "lab_check": "Against seven measured couplings of Zn, Ga and O in crystalline oxides and hydroxides, r²SCAN's median miss was 20%, which misses our bar of 15%, LAK's 20% and HSE06's 18%. r²SCAN's were 20 to 26% too small at three Ga, 43% at the one Zn, and up to 17% too large at three O. With semicore potentials, which we tried afterwards, its median miss was 18%. We found none at In or H, or in a film.", "series": "Quadrupole couplings: perfect cells of amorphous In–Ga–Zn oxide (In:Ga:Zn = 1:3:6)", "cell": {"name": "cell 3", "atoms": "In7 Ga21 Zn42 O84", "side_Å": 12.53, "film's_density_g/cm³": 5.44}, "¹¹⁵In": {"columns": "the atom (and its neighbours), its shortest and longest bonds in Å, C_Q in MHz in r²SCAN, LAK, HSE06 and semicore r²SCAN, and η in r²SCAN", "rows": ["0 (5 O) 2.05 2.19 -137 -135 -146 146 0.88", "1 (5 O) 2.06 2.21 258 255 271 282 0.26", "2 (5 O) 2.05 2.44 -374 -372 -396 -400 0.41", "3 (5 O) 2.07 2.22 261 258 275 313 0.67", "4 (6 O) 2.12 2.36 -178 -175 -189 -195 0.64", "5 (5 O) 2.11 2.24 -164 -161 -175 -189 0.90", "6 (6 O) 2.02 2.37 -299 -297 -315 -311 0.20"], "mean_size_of_C_Q_MHz": {"all": {"r²SCAN": 239, "LAK": 236, "HSE06": 252, "semicore r²SCAN": 262}, "the 5 with 5 O": {"r²SCAN": 239, "LAK": 236, "HSE06": 252, "semicore r²SCAN": 266}}}, "⁷¹Ga": {"columns": "the atom (and its neighbours), its shortest and longest bonds in Å, C_Q in MHz in r²SCAN, LAK, HSE06 and semicore r²SCAN, and η in r²SCAN", "rows": ["7 (4 O) 1.84 1.88 11.1 11.1 11.5 12.5 0.87", "8 (4 O) 1.84 1.91 -4.9 -4.9 -5.4 -4.9 0.25", "9 (4 O) 1.84 1.90 7.4 7.3 7.8 8.1 0.54", "10 (4 O) 1.80 1.87 19.4 19.3 20.0 21.3 0.16", "11 (4 O) 1.80 1.92 -18.9 -18.8 -19.7 -20.5 0.49", "12 (4 O) 1.83 1.89 15.9 15.9 16.6 17.4 0.23", "13 (4 O) 1.79 1.91 -18.3 -18.4 -19.4 -19.9 0.72", "14 (4 O) 1.84 1.91 12.1 12.1 12.5 13.5 0.14", "15 (6 O) 1.91 2.10 6.7 6.9 6.9 7.1 0.75", "16 (4 O) 1.80 1.87 12.5 12.5 13.2 13.3 0.93", "17 (4 O) 1.84 1.93 18.2 18.2 18.9 19.8 0.21", "18 (4 O) 1.83 1.99 24.1 24.4 24.9 25.9 0.51", "19 (4 O) 1.85 1.88 18.0 17.8 18.5 19.9 0.29", "20 (4 O) 1.83 1.88 9.1 9.1 9.6 10.2 0.79", "21 (4 O) 1.81 1.93 23.1 23.2 24.2 24.8 0.63", "22 (5 O) 1.88 2.06 -6.5 -6.7 -6.7 -6.6 0.28", "23 (4 O) 1.79 1.87 -15.5 -15.5 -16.2 -17.3 0.76", "24 (4 O) 1.79 1.89 -15.7 -15.7 -16.4 -17.3 0.46", "25 (4 O) 1.82 1.91 14.3 14.4 15.0 15.6 0.21", "26 (4 O) 1.80 1.87 11.6 11.7 12.1 12.5 0.79", "27 (4 O) 1.80 1.87 18.5 18.4 19.3 20.1 0.48"], "mean_size_of_C_Q_MHz": {"all": {"r²SCAN": 14.4, "LAK": 14.4, "HSE06": 15.0, "semicore r²SCAN": 15.6}, "the 19 with 4 O": {"r²SCAN": 15.2, "LAK": 15.2, "HSE06": 15.8, "semicore r²SCAN": 16.6}}}, "⁶⁷Zn": {"columns": "the atom (and its neighbours), its shortest and longest bonds in Å, C_Q in MHz in r²SCAN, LAK, HSE06 and semicore r²SCAN, and η in r²SCAN", "rows": ["28 (4 O) 1.86 2.04 19.5 19.8 19.8 19.5 0.90", "29 (5 O) 1.98 2.35 29.3 30.0 29.5 30.4 0.60", "30 (4 O) 1.94 2.02 -15.8 -16.0 -16.7 -16.2 0.64", "31 (3 O) 1.83 1.90 56.7 57.6 57.5 58.1 0.23", "32 (4 O) 1.92 2.01 -13.1 -13.4 -13.8 -14.3 0.97", "33 (4 O) 1.90 2.16 31.7 32.3 32.3 32.8 0.48", "34 (4 O) 1.85 2.25 -36.7 -36.9 -38.6 -37.7 0.91", "35 (4 O) 1.91 2.12 33.2 33.9 33.7 34.9 0.83", "36 (4 O) 1.97 2.03 16.7 17.1 17.0 18.4 0.61", "37 (4 O) 1.96 2.03 19.3 19.7 19.7 20.2 0.82", "38 (4 O) 1.92 2.12 27.6 28.2 28.1 28.1 0.56", "39 (4 O) 1.94 2.09 13.3 13.5 13.6 13.0 0.69", "40 (4 O) 1.91 2.05 18.8 19.1 19.2 19.4 0.73", "41 (4 O) 1.92 2.09 -24.3 -24.7 -25.2 -24.3 0.60", "42 (4 O) 1.88 2.02 20.7 20.8 20.9 21.3 0.90", "43 (4 O) 1.88 2.03 24.4 24.7 24.8 24.9 0.67", "44 (4 O) 1.89 2.12 25.3 26.0 26.0 25.5 0.71", "45 (4 O) 1.88 2.04 -22.4 -22.5 -23.4 -22.0 0.93", "46 (4 O) 1.89 2.03 -22.2 -22.3 -23.3 -22.9 0.79", "47 (5 O) 1.93 2.43 -23.7 -24.1 -24.5 -24.3 0.56", "48 (4 O) 1.94 2.02 -17.4 -17.7 -18.2 -18.5 0.54", "49 (4 O) 1.95 2.07 27.7 28.5 28.1 28.6 0.39", "50 (4 O) 1.94 2.03 14.3 14.5 14.6 14.2 0.75", "51 (4 O) 1.93 2.06 27.0 27.5 27.2 28.6 0.47", "52 (5 O) 1.96 2.35 34.3 35.1 34.7 35.3 0.81", "53 (4 O) 1.93 1.97 13.0 13.2 13.2 13.9 0.41", "54 (4 O) 1.93 2.21 33.9 34.6 34.2 35.0 0.24", "55 (4 O) 1.93 2.11 21.4 21.8 21.9 21.8 0.35", "56 (4 O) 1.92 2.17 29.7 30.4 30.4 30.4 0.41", "57 (5 O) 1.90 2.19 25.6 26.0 26.0 26.6 0.02", "58 (4 O) 1.85 2.13 30.1 30.5 -31.3 31.5 0.99", "59 (4 O) 1.98 2.08 -18.1 -18.5 -19.0 -19.5 0.55", "60 (4 O) 1.90 2.07 22.0 22.3 22.5 21.9 0.57", "61 (4 O) 1.89 2.03 -19.4 -19.6 -20.2 -20.2 0.27", "62 (4 O) 1.97 2.04 18.2 18.6 18.4 18.5 0.18", "63 (4 O) 1.89 2.09 29.9 30.5 30.3 30.8 0.28", "64 (4 O) 1.90 2.08 -16.4 -16.5 -17.0 -15.6 0.69", "65 (4 O) 1.95 2.03 15.8 16.0 16.1 16.3 0.18", "66 (3 O) 1.84 1.92 57.6 58.5 58.3 58.8 0.17", "67 (4 O) 1.93 2.07 16.6 16.8 16.9 17.4 0.73", "68 (4 O) 1.89 2.05 15.1 15.1 15.6 15.3 0.39", "69 (4 O) 1.89 2.21 33.1 33.7 33.6 34.5 0.70"], "mean_size_of_C_Q_MHz": {"all": {"r²SCAN": 24.6, "LAK": 25.0, "HSE06": 25.1, "semicore r²SCAN": 25.3}, "the 36 with 4 O": {"r²SCAN": 22.3, "LAK": 22.7, "HSE06": 22.9, "semicore r²SCAN": 23.0}, "the 4 with 5 O": {"r²SCAN": 28.2, "LAK": 28.8, "HSE06": 28.7, "semicore r²SCAN": 29.2}}}, "¹⁷O": {"columns": "the atom (and its neighbours), its shortest and longest bonds in Å, C_Q in MHz in r²SCAN, LAK, HSE06 and semicore r²SCAN, and η in r²SCAN", "rows": ["70 (In2Zn) 1.90 2.11 5.98 5.44 6.29 5.97 0.52", "71 (InGaZn2) 1.93 2.13 2.45 2.26 2.59 2.46 0.70", "72 (Ga2Zn) 1.85 1.96 5.22 4.84 5.43 5.23 0.74", "73 (GaZn3) 1.83 2.04 2.71 2.58 2.79 2.71 0.68", "74 (Ga2Zn) 1.79 2.12 -4.82 -4.47 -5.06 -4.84 0.78", "75 (InGaZn) 1.80 2.06 4.39 3.90 4.65 4.40 0.34", "76 (Ga2Zn) 1.84 2.02 5.42 5.01 5.62 5.43 0.27", "77 (GaZn2) 1.80 1.91 3.82 3.55 3.99 3.83 0.70", "78 (Zn4) 1.94 2.05 -2.80 -2.64 -2.89 -2.79 0.17", "79 (Ga2Zn) 1.82 2.06 4.59 4.26 4.75 4.60 0.14", "80 (GaZn2) 1.80 1.90 3.99 3.68 4.16 3.99 0.61", "81 (In2Zn2) 1.96 2.27 2.25 2.06 -2.46 2.25 0.96", "82 (GaZn3) 1.87 2.00 1.40 1.26 1.49 1.40 0.16", "83 (GaZn3) 1.87 2.25 -4.39 -4.15 -4.57 -4.39 0.67", "84 (Ga2Zn) 1.82 2.01 4.77 4.40 4.97 4.78 0.45", "85 (GaZn3) 1.88 2.19 2.51 2.34 2.64 2.52 0.79", "86 (Zn4) 1.91 2.02 -1.80 -1.73 -1.85 -1.80 0.36", "87 (InZn3) 1.92 2.14 -1.80 -1.67 -1.95 -1.80 0.85", "88 (Ga2Zn) 1.84 1.97 5.33 5.00 5.50 5.35 0.56", "89 (GaZn2) 1.81 1.97 5.36 4.95 5.51 5.37 0.80", "90 (InZn3) 1.93 2.14 -2.09 -1.92 -2.23 -2.09 0.75", "91 (InGaZn2) 1.79 2.35 -3.33 -3.07 -3.52 -3.33 0.75", "92 (InGaZn2) 1.87 2.24 2.81 2.72 2.88 2.81 0.50", "93 (Ga2Zn2) 1.92 2.03 -1.95 -1.88 -2.03 -1.96 0.64", "94 (InZn2) 1.97 2.11 4.57 4.21 4.80 4.56 0.63", "95 (InGa2Zn) 1.84 2.37 3.26 3.08 3.42 3.28 0.86", "96 (InGaZn) 1.83 2.18 5.23 4.90 5.45 5.24 0.47", "97 (Ga2Zn) 1.84 1.94 5.57 5.19 5.79 5.59 0.05", "98 (Ga2Zn) 1.86 2.05 -4.92 -4.69 -5.09 -4.93 0.86", "99 (Zn3) 1.89 1.92 2.93 2.75 3.04 2.93 0.61", "100 (GaZn3) 1.85 2.11 -3.30 -3.08 -3.46 -3.31 0.92", "101 (InGaZn) 1.80 2.02 4.17 3.87 4.34 4.17 0.33", "102 (InZn3) 1.90 2.18 3.05 2.83 3.12 3.04 0.21", "103 (InGaZn2) 1.88 2.25 -2.86 -2.80 -2.98 -2.88 0.82", "104 (GaZn3) 1.90 2.21 4.65 4.44 4.74 4.64 0.80", "105 (GaZn3) 1.91 1.98 1.81 1.72 1.87 1.81 0.91", "106 (Ga2Zn) 1.85 1.99 5.40 5.15 5.54 5.41 0.68", "107 (InZn3) 1.89 2.22 1.91 1.86 1.90 1.88 0.41", "108 (Zn4) 1.98 2.35 2.51 2.46 2.53 2.49 0.95", "109 (GaZn2) 1.83 1.94 5.31 4.94 5.48 5.31 0.18", "110 (In2Ga) 1.84 2.20 5.41 5.02 5.70 5.41 0.51", "111 (GaZn3) 1.90 2.09 3.14 3.01 3.24 3.13 0.38", "112 (GaZn3) 1.93 2.05 2.57 2.40 2.68 2.56 0.80", "113 (GaZn2) 1.79 2.04 4.56 4.28 4.72 4.55 0.89", "114 (Ga2Zn2) 1.85 2.16 3.79 3.63 3.88 3.79 0.29", "115 (InGaZn) 1.85 2.12 5.68 5.27 5.91 5.68 0.60", "116 (InGaZn2) 1.97 2.27 1.96 1.91 1.97 1.93 0.73", "117 (InZn2) 1.89 2.10 2.45 2.36 2.58 2.44 0.56", "118 (InGaZn2) 1.87 2.24 -3.48 -3.22 -3.69 -3.48 0.74", "119 (GaZn2) 1.80 1.88 4.98 4.61 5.15 4.99 0.53", "120 (GaZn3) 1.84 2.07 -1.97 -1.87 -2.09 -1.99 0.87", "121 (Zn3) 1.83 1.89 5.01 4.57 5.20 5.02 0.23", "122 (Ga3) 1.87 1.91 5.63 5.30 5.84 5.65 0.35", "123 (GaZn2) 1.85 1.94 5.25 4.86 5.43 5.25 0.17", "124 (GaZn3) 1.87 2.43 3.50 3.35 3.62 3.50 0.22", "125 (Ga3) 1.91 1.91 5.56 5.12 5.82 5.58 0.82", "126 (Ga2Zn) 1.84 1.90 5.50 5.08 5.71 5.51 0.46", "127 (InZn2) 1.95 2.06 3.38 3.15 3.54 3.36 0.74", "128 (InGaZn) 1.83 2.11 4.97 4.73 5.09 4.96 0.83", "129 (GaZn3) 1.90 2.04 -2.24 -2.17 -2.33 -2.25 0.70", "130 (Ga2Zn) 1.83 1.94 5.61 5.27 5.79 5.62 0.72", "131 (GaZn2) 1.80 1.96 4.12 3.80 4.32 4.12 0.86", "132 (Ga2Zn) 1.80 2.01 5.51 5.16 5.69 5.53 0.92", "133 (InGa2Zn) 1.84 2.11 3.13 2.93 3.28 3.12 0.49", "134 (In2GaZn) 1.87 2.19 -4.06 -3.94 -4.18 -4.06 0.17", "135 (InZn3) 1.94 2.09 2.20 2.06 2.31 2.20 0.85", "136 (Ga2Zn) 1.86 1.99 5.64 5.26 5.84 5.65 0.26", "137 (In2Zn2) 1.93 2.26 -2.70 -2.52 -2.94 -2.71 0.67", "138 (InZn3) 1.92 2.12 2.99 2.77 3.11 2.98 0.41", "139 (GaZn3) 1.89 2.17 -3.00 2.94 -3.08 -3.00 1.00", "140 (GaZn2) 1.88 1.96 2.28 2.10 2.40 2.29 0.86", "141 (GaZn2) 1.84 1.89 5.62 5.22 5.80 5.63 0.20", "142 (InZn3) 1.93 2.12 1.79 1.68 1.89 1.78 0.28", "143 (InGaZn2) 1.87 2.36 -3.20 -3.11 -3.30 -3.21 0.79", "144 (GaZn2) 1.84 1.98 4.20 3.83 4.37 4.19 0.27", "145 (Ga2Zn2) 1.88 2.19 1.87 1.71 2.01 1.89 0.55", "146 (GaZn3) 1.87 2.21 3.28 -3.05 3.39 3.28 0.96", "147 (GaZn2) 1.85 1.94 5.81 5.47 5.96 5.81 0.16", "148 (Ga3) 1.83 2.05 5.36 4.98 5.57 5.38 0.25", "149 (InZn3) 1.94 2.13 -3.32 -3.09 -3.48 -3.31 0.56", "150 (InZn3) 1.93 2.21 2.31 2.23 2.36 2.30 0.14", "151 (InGaZn2) 1.86 2.44 -2.11 -2.04 -2.20 -2.12 0.45", "152 (GaZn2) 1.83 1.95 4.61 4.18 4.79 4.61 0.53", "153 (Zn3) 1.85 1.94 4.72 4.33 4.90 4.73 0.29"], "mean_size_of_C_Q_MHz": {"all": {"r²SCAN": 3.78, "LAK": 3.54, "HSE06": 3.93, "semicore r²SCAN": 3.79}, "the 42 with 3 metals": {"r²SCAN": 4.85, "LAK": 4.5, "HSE06": 5.04, "semicore r²SCAN": 4.85}, "the 42 with 4 metals": {"r²SCAN": 2.72, "LAK": 2.58, "HSE06": 2.83, "semicore r²SCAN": 2.72}}}, "run_times": ["r²SCAN ground state, with core levels and field gradients, in VASP (154 atoms): 355 s on 16 vCPUs (AMD EPYC).", "LAK ground state, with core levels and field gradients, in VASP (154 atoms): 636 s on 16 vCPUs (Intel Xeon).", "HSE06 ground state, with core levels and field gradients, in VASP (154 atoms): 2,666 s on 16 vCPUs (Intel Xeon).", "semicore r²SCAN ground state, with core levels and field gradients, in VASP (154 atoms): 2,046 s on 16 vCPUs (Intel Xeon)."]}